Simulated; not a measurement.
{"material": "PdCu on GaAs(110)", "family": "metallic compounds on III–V and II–VI semiconductors", "design": {"semiconductor": "GaAs", "face": "(110)", "contact": "PdCu"}, "name": "PdCu on GaAs(110)", "semiconductor": "GaAs", "semiconductor_face": "(110)", "contact": "PdCu", "contact_structure": "relaxed from COD 9008813", "contact_space_group": "Pm-3m", "spin": "none, so any magnetic order is left out", "terminating_element": null, "segregated_element": null, "method": "Periodic cells of alternating semiconductor and contact, each with two interfaces and its own orientation of the contact, which takes the strain. The learned potential PET-MAD chose each cell's endings and arrangement. Our DFT code then relaxed all but the semiconductor's middle in r²SCAN (PAW, 480 eV). A barrier joins r²SCAN's Fermi level to the bulk's HSE06 band edges through the electrostatic potential in that middle, with spin–orbit coupling in the valence edge. It and the interface energy are means of the cell's two interfaces. The interface energy is against the bulk semiconductor and the strained contact, whose strain energy is the learned potential's, at the chemical potentials given, which are in the middle of any range that is left free, and against the pure element for any added atoms. That with no reservoir has each cell at the potentials that favour it least, of those that the two crystals allow. A relaxation has settled once its forces are under 0.12 eV/Å and the next step promises under 0.03 eV, or once they are under 0.35 eV/Å and two steps have gained under 0.03 eV.", "check_against_measurements": {"summary": "This method failed its comparison with measurements on such contacts. Against 47 published barriers of cleanly laid contacts on III–V crystals, nearly all pure metals and two on an antimony-covered face, it was 0.30 eV off (root mean square), and 0.19 eV too low on average. The difference between two contacts on one crystal was 0.22 eV off, which is worse than the 0.17 eV of predicting none, though the difference between two semiconductors under one metal did beat that. These compounds, the ordered alloys and interface energies are unchecked. So these values are this method's, and aren't known to be a real contact's.", "properties": {}}, "notes": ["arsenic's chemical potential is against its layers as r²SCAN relaxed them, which lie much further apart than in grey arsenic", "every interface is clean and at 0 K; the search lets the outer 3 to 4 Å of each crystal mix, which for a reactive metal can take up most or all of the contact, as that may be only 11 Å thick", "the search is short and can miss the lowest arrangement, and the barriers have no image lowering or band bending", "the k-mesh is shifted to leave out the zone's centre, so states at a band's very edge aren't sampled; a negative barrier means that the Fermi level lies in the band, and its size is rough", "VASP supplied the band edges' small steps from the k-mesh to the true extrema, and the spin–orbit shift"], "caution": "Some of these results are doubtful; see the notes after them.", "electron_barrier_eV": 0.57, "hole_barrier_eV": 0.66, "hse06_band_gap_eV": 1.23, "interface_energy_J_per_m2": 0.14, "interface_energy_with_no_reservoir_J_per_m2": 0.31, "values_are": "means over the cells", "cells_without_a_result": 0, "barrier_standard_error_eV": 0.14, "barrier_standard_error_is": "from the 0.14 eV by which such a contact's cells usually scatter", "chemical_potentials_against_the_elements_eV": {"Ga": -0.45, "As": -0.45, "Pd": -0.13, "Cu": -0.13}, "cells": [{"contact_face": "(100)", "contact_strains_percent": [0.9, -4.9], "area_angstrom2": 68.2, "formula": "As39Cu33Ga40Pd41", "electron_barrier_eV": 0.57, "hole_barrier_eV": 0.66, "interface_energy_J_per_m2": 0.14, "rough_electron_barriers_at_the_semiconductors_upper_and_lower_faces_from_the_field_in_its_middle_eV": [0.51, 0.63], "k_mesh": [6, 2, 1], "largest_force_eV_per_angstrom": 0.038, "relaxation_settled": true, "thickest_mixed_layer_angstrom": 3.3, "contact_atoms": 74, "contact_atoms_over_3.6_angstrom_from_the_semiconductors": 36, "structure_from_the_learned_potential": {"lattice_angstrom": [[0.0, 5.671, 0.0], [-12.029, 0.0, 0.0], [5.7, -2.776, 40.246]], "species": ["Pd", "Pd", "Pd", "Pd", "Pd", "Pd", "Pd", "Pd", "Ga", "Cu", "Cu", "Cu", "Cu", "Cu", "Cu", "Cu", "Ga", "Pd", "Pd", "Cu", "Pd", "Pd", "Pd", "Pd", "Ga", "Ga", "Cu", "Pd", "As", "As", "As", "As", "As", "As", "Ga", "Ga", "Ga", "Ga", "Ga", "Ga", "As", "As", "As", "Ga", "As", "Ga", "As", "Ga", "As", "Ga", "As", "Ga", "As", "Ga", "As", "Ga", "As", "Ga", "As", "Ga", "As", "Ga", "As", "Ga", "As", "Ga", "As", "Ga", "As", "Ga", "As", "Ga", "As", "Ga", "As", "Ga", "As", "Ga", "As", "Ga", "As", "Ga", "As", "Ga", "As", "As", "As", "As", "Ga", "Ga", "Ga", "Ga", "Ga", "Ga", "As", "As", "As", "Pd", "Pd", "As", "As", "As", "Ga", "Ga", "Ga", "Pd", "Pd", "Pd", "Pd", "Pd", "Pd", "Pd", "Pd", "Cu", "Cu", "Cu", "Cu", "Cu", "Cu", "Cu", "Cu", "Pd", "Pd", "Pd", "Pd", "Pd", "Pd", "Pd", "Pd", "Cu", "Cu", "Cu", "Cu", "Cu", "Cu", "Cu", "Cu", "Pd", "Pd", "Pd", "Pd", "Pd", "Pd", "Pd", "Pd", "Cu", "Cu", "Cu", "Cu", "Cu", "Cu", "Cu", "Cu"], "cartesian_positions_angstrom": [[-10.378, 5.951, -16.964], [-7.103, 5.944, -17.16], [-4.212, 5.947, -17.192], [-1.23, 5.951, -16.874], [-4.2, 3.105, -17.111], [-7.136, 3.097, -17.046], [-1.218, 3.087, -16.794], [-10.368, 3.074, -16.781], [-2.888, 4.589, -15.534], [-8.643, 4.623, -15.614], [-11.752, 4.646, -15.271], [-5.642, 4.582, -15.496], [-5.647, 1.664, -15.504], [-8.642, 1.541, -15.537], [-2.908, 1.619, -15.414], [-11.767, 1.507, -15.109], [-10.04, 3.048, -14.203], [-1.356, 3.178, -14.015], [-7.23, 3.147, -13.998], [-4.41, 0.338, -13.792], [-7.127, 5.964, -13.832], [-4.318, 3.09, -13.733], [-1.587, 5.916, -13.584], [-10.036, 5.656, -13.612], [-5.94, 1.856, -12.331], [-2.516, 2.127, -12.184], [-8.787, 2.016, -12.245], [-11.47, 2.088, -12.357], [-8.298, 4.551, -12.224], [-11.882, 4.592, -12.333], [-3.323, 4.699, -12.13], [-10.025, 1.563, -10.183], [-5.996, 1.319, -9.976], [-1.996, 1.433, -9.922], [-8.086, 5.674, -9.992], [-11.976, 5.703, -10.067], [-3.948, 5.634, -9.893], [-6.037, 2.828, -8.019], [-10.038, 2.822, -8.046], [-1.972, 2.886, -7.971], [-8.044, 4.233, -8.02], [-12.004, 4.282, -8.047], [-4.017, 4.196, -7.97], [0.0, 0.0, -6.015], [-2.005, 1.418, -6.015], [-8.019, 0.0, -6.015], [-10.024, 1.418, -6.015], [-4.01, 0.0, -6.015], [-6.015, 1.418, -6.015], [-10.024, 2.835, -4.01], [0.0, 4.253, -4.01], [-6.015, 2.835, -4.01], [-8.019, 4.253, -4.01], [-2.005, 2.835, -4.01], [-4.01, 4.253, -4.01], [-8.019, 0.0, -2.005], [-10.024, 1.418, -2.005], [-4.01, 0.0, -2.005], [-6.015, 1.418, -2.005], [0.0, 0.0, -2.005], [-2.005, 1.418, -2.005], [-6.015, 2.835, 0.0], [-8.019, 4.253, 0.0], [-2.005, 2.835, 0.0], [-4.01, 4.253, 0.0], [-10.024, 2.835, 0.0], [-12.029, 4.253, 0.0], [-4.01, 0.0, 2.005], [-6.015, 1.418, 2.005], [0.0, 0.0, 2.005], [-2.005, 1.418, 2.005], [-8.019, 0.0, 2.005], [-10.024, 1.418, 2.005], [-2.005, 2.835, 4.01], [-4.01, 4.253, 4.01], [-10.024, 2.835, 4.01], [-12.029, 4.253, 4.01], [-6.015, 2.835, 4.01], [-8.019, 4.253, 4.01], [0.0, 0.0, 6.015], [-2.005, 1.418, 6.015], [-8.019, 0.0, 6.015], [-10.024, 1.418, 6.015], [-4.01, 0.0, 6.015], [-6.015, 1.418, 6.015], [-8.02, 4.226, 7.998], [-4.014, 4.222, 7.995], [-0.001, 4.249, 8.041], [-6.019, 2.838, 7.995], [-10.026, 2.844, 8.022], [-2.006, 2.844, 8.019], [-7.95, 5.614, 9.975], [-4.069, 5.617, 9.966], [-12.019, 5.61, 10.074], [-6.013, 1.456, 10.089], [-9.988, 1.437, 10.049], [-2.03, 1.436, 10.042], [-6.04, 4.825, 11.884], [-11.998, 1.893, 11.845], [-8.676, 4.575, 12.155], [-3.358, 4.582, 12.146], [-11.99, 4.396, 12.305], [-9.328, 1.942, 12.418], [-2.761, 1.94, 12.376], [-6.042, 1.827, 12.57], [-1.468, 5.869, 13.638], [-10.585, 5.871, 13.735], [-7.74, 0.402, 13.837], [-4.332, 0.403, 13.816], [-4.414, 3.209, 13.877], [-7.66, 3.206, 13.909], [-1.382, 3.138, 14.008], [-10.663, 3.132, 14.11], [-6.029, 1.71, 15.332], [-6.029, 4.68, 15.301], [-0.072, 1.558, 15.54], [-2.838, 1.673, 15.499], [-9.172, 1.674, 15.591], [-2.851, 4.644, 15.53], [-9.159, 4.644, 15.618], [-12.104, 4.701, 15.629], [-4.521, 3.169, 16.798], [-7.458, 3.17, 16.866], [-10.661, 3.145, 17.1], [-1.498, 3.143, 17.13], [-7.455, 0.336, 16.982], [-4.525, 0.338, 16.916], [-10.624, 0.329, 17.243], [-1.536, 0.331, 17.277], [-5.939, 4.522, 18.487], [-3.197, 4.514, 18.56], [-12.086, 4.534, 18.804], [-8.941, 4.517, 18.478], [-5.941, 1.813, 18.492], [-3.204, 1.814, 18.566], [-12.084, 1.785, 18.817], [-8.934, 1.81, 18.481], [-4.6, 3.162, 20.271], [-1.729, 3.16, 20.214], [-10.375, 3.163, 20.152], [-7.451, 3.162, 20.092], [-4.596, 0.328, 20.15], [-1.737, 0.328, 20.151], [-10.365, 0.326, 20.097], [-7.458, 0.328, 19.989], [-6.127, 4.649, 21.74], [-3.152, 4.636, 21.831], [-12.041, 4.632, 21.485], [-8.861, 4.623, 21.678], [-6.121, 1.674, 21.765], [-3.161, 1.686, 21.843], [-12.039, 1.696, 21.497], [-8.858, 1.706, 21.675]]}, "structure_relaxed_in_r2scan": {"lattice_angstrom": [[0.0, 5.671, 0.0], [-12.029, 0.0, 0.0], [5.686, -2.77, 40.168]], "species": ["Pd", "Pd", "Pd", "Pd", "Pd", "Pd", "Pd", "Pd", "Ga", "Cu", "Cu", "Cu", "Cu", "Cu", "Cu", "Cu", "Ga", "Pd", "Pd", "Cu", "Pd", "Pd", "Pd", "Pd", "Ga", "Ga", "Cu", "Pd", "As", "As", "As", "As", "As", "As", "Ga", "Ga", "Ga", "Ga", "Ga", "Ga", "As", "As", "As", "Ga", "As", "Ga", "As", "Ga", "As", "Ga", "As", "Ga", "As", "Ga", "As", "Ga", "As", "Ga", "As", "Ga", "As", "Ga", "As", "Ga", "As", "Ga", "As", "Ga", "As", "Ga", "As", "Ga", "As", "Ga", "As", "Ga", "As", "Ga", "As", "Ga", "As", "Ga", "As", "Ga", "As", "As", "As", "As", "Ga", "Ga", "Ga", "Ga", "Ga", "Ga", "As", "As", "As", "Pd", "Pd", "As", "As", "As", "Ga", "Ga", "Ga", "Pd", "Pd", "Pd", "Pd", "Pd", "Pd", "Pd", "Pd", "Cu", "Cu", "Cu", "Cu", "Cu", "Cu", "Cu", "Cu", "Pd", "Pd", "Pd", "Pd", "Pd", "Pd", "Pd", "Pd", "Cu", "Cu", "Cu", "Cu", "Cu", "Cu", "Cu", "Cu", "Pd", "Pd", "Pd", "Pd", "Pd", "Pd", "Pd", "Pd", "Cu", "Cu", "Cu", "Cu", "Cu", "Cu", "Cu", "Cu"], "cartesian_positions_angstrom": [[-10.339, 5.955, -16.978], [-7.081, 5.954, -17.119], [-4.213, 5.946, -17.137], [-1.245, 5.958, -16.896], [-4.203, 3.108, -17.086], [-7.109, 3.101, -17.031], [-1.228, 3.089, -16.83], [-10.336, 3.085, -16.817], [-2.858, 4.571, -15.552], [-8.622, 4.619, -15.633], [-11.751, 4.656, -15.347], [-5.656, 4.564, -15.479], [-5.644, 1.676, -15.494], [-8.64, 1.566, -15.565], [-2.888, 1.638, -15.439], [-11.77, 1.516, -15.18], [-10.043, 3.072, -14.268], [-1.31, 3.188, -14.047], [-7.237, 3.149, -13.981], [-4.404, 0.321, -13.82], [-7.141, 5.99, -13.866], [-4.278, 3.062, -13.748], [-1.621, 5.976, -13.584], [-10.043, 5.655, -13.652], [-5.916, 1.847, -12.362], [-2.424, 2.274, -12.119], [-8.811, 2.054, -12.259], [-11.439, 2.152, -12.379], [-8.253, 4.582, -12.226], [-11.938, 4.653, -12.359], [-3.337, 4.7, -12.096], [-10.026, 1.53, -10.182], [-6.023, 1.338, -9.979], [-2.013, 1.405, -9.9], [-8.089, 5.651, -9.994], [-11.989, 5.681, -10.07], [-3.99, 5.64, -9.902], [-6.042, 2.829, -8.021], [-10.038, 2.804, -8.067], [-1.978, 2.882, -7.974], [-8.048, 4.232, -8.008], [-12.006, 4.276, -8.037], [-4.022, 4.199, -7.966], [0.0, 0.0, -6.015], [-2.005, 1.418, -6.015], [-8.019, 0.0, -6.015], [-10.024, 1.418, -6.015], [-4.01, 0.0, -6.015], [-6.015, 1.418, -6.015], [-10.024, 2.835, -4.01], [0.0, 4.253, -4.01], [-6.015, 2.835, -4.01], [-8.019, 4.253, -4.01], [-2.005, 2.835, -4.01], [-4.01, 4.253, -4.01], [-8.019, 0.0, -2.005], [-10.024, 1.418, -2.005], [-4.01, 0.0, -2.005], [-6.015, 1.418, -2.005], [0.0, 0.0, -2.005], [-2.005, 1.418, -2.005], [-6.015, 2.835, 0.0], [-8.019, 4.253, 0.0], [-2.005, 2.835, 0.0], [-4.01, 4.253, 0.0], [-10.024, 2.835, 0.0], [-12.029, 4.253, 0.0], [-4.01, 0.0, 2.005], [-6.015, 1.418, 2.005], [0.0, 0.0, 2.005], [-2.005, 1.418, 2.005], [-8.019, 0.0, 2.005], [-10.024, 1.418, 2.005], [-2.005, 2.835, 4.01], [-4.01, 4.253, 4.01], [-10.024, 2.835, 4.01], [-12.029, 4.253, 4.01], [-6.015, 2.835, 4.01], [-8.019, 4.253, 4.01], [0.0, 0.0, 6.015], [-2.005, 1.418, 6.015], [-8.019, 0.0, 6.015], [-10.024, 1.418, 6.015], [-4.01, 0.0, 6.015], [-6.015, 1.418, 6.015], [-8.015, 4.221, 7.992], [-4.007, 4.219, 7.996], [0.003, 4.259, 8.052], [-6.011, 2.83, 7.994], [-10.028, 2.836, 8.04], [-1.996, 2.836, 8.039], [-7.929, 5.6, 9.978], [-4.058, 5.591, 9.991], [-11.994, 5.601, 10.117], [-5.996, 1.441, 10.051], [-9.959, 1.421, 10.054], [-2.031, 1.412, 10.046], [-6.036, 4.779, 11.851], [-11.976, 1.979, 11.805], [-8.685, 4.527, 12.102], [-3.267, 4.559, 12.143], [-11.932, 4.498, 12.429], [-9.35, 1.905, 12.454], [-2.77, 1.914, 12.375], [-6.052, 1.861, 12.514], [-1.451, 5.937, 13.716], [-10.616, 5.954, 13.91], [-7.742, 0.386, 13.783], [-4.356, 0.402, 13.762], [-4.42, 3.211, 13.826], [-7.662, 3.196, 13.871], [-1.404, 3.169, 13.974], [-10.655, 3.152, 14.139], [-6.028, 1.722, 15.31], [-6.031, 4.671, 15.277], [-0.122, 1.641, 15.592], [-2.901, 1.713, 15.475], [-9.088, 1.722, 15.591], [-2.906, 4.643, 15.499], [-9.093, 4.625, 15.607], [-12.142, 4.678, 15.67], [-4.54, 3.182, 16.804], [-7.424, 3.183, 16.89], [-10.629, 3.162, 17.082], [-1.569, 3.161, 17.129], [-7.433, 0.344, 16.963], [-4.538, 0.347, 16.889], [-10.588, 0.347, 17.149], [-1.605, 0.345, 17.226], [-5.93, 4.555, 18.506], [-3.218, 4.545, 18.57], [-12.089, 4.573, 18.698], [-8.948, 4.552, 18.461], [-5.935, 1.799, 18.504], [-3.225, 1.805, 18.572], [-12.086, 1.775, 18.709], [-8.942, 1.8, 18.461], [-4.602, 3.17, 20.253], [-1.689, 3.176, 20.139], [-10.414, 3.174, 20.075], [-7.473, 3.174, 20.053], [-4.595, 0.342, 20.175], [-1.695, 0.341, 20.101], [-10.404, 0.338, 20.04], [-7.476, 0.338, 19.977], [-6.138, 4.64, 21.683], [-3.098, 4.631, 21.749], [-12.036, 4.626, 21.442], [-8.926, 4.621, 21.602], [-6.142, 1.706, 21.706], [-3.101, 1.718, 21.76], [-12.039, 1.725, 21.454], [-8.916, 1.727, 21.592]]}}], "notes_on_the_results": {"notes": ["in its cell the two crystals have mixed, so the interface isn't abrupt: the barrier there is that of the mixed layer found, and not of the contact's own crystal and face, and the interface energy includes the heat of that reaction, as far as this thin cell and short search let it go", "the search could add or remove atoms at the chemical potentials given, as if from a reservoir, and the interface energy includes what that gained; had the two crystals been their only source, with pure elements left over, the same cells would give 0.31 J/m², or less if those elements reacted in turn", "the calculated gap is 0.2 to 0.4 eV narrower than the measured one"]}, "run_times": ["structure search with the learned potential PET-MAD, 3 runs (110 to 167 atoms): 709 to 823 s each on 16 vCPUs (AMD EPYC).", "r²SCAN relaxation in our DFT code (153 atoms): 354 s on 16 vCPUs (AMD EPYC).", "r²SCAN single point in our DFT code (153 atoms): 1,492 s on 16 vCPUs (AMD EPYC)."]}